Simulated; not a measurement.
{"material": "amorphous In₀.₆Sr₀.₄O₁.₃ on 4H-SiC", "family": "amorphous insulators on GaN and silicon carbide", "design": {"channel": "4H-SiC", "host": "In", "guest": "Sr", "share": 0.4, "nitrogen": 0}, "what": "one periodic stack of amorphous In₀.₆Sr₀.₄O₁.₃ and 4H-SiC(0001), with two interfaces", "formula": "In26Sr17C120H24O68Si120", "method": "Quenched from the melt with the learned potential PET-MAD, and partly relaxed in r²SCAN with the channel's inner planes held. The barriers use this stack's line-up, HSE06 edges for the channel, and dielectric-dependent PBE0 edges for the vibrating glass. The channel is two mirrored halves, whose backs are capped with hydrogen and face each other across a gap.", "check_against_measurements": {"summary": "Barriers for holes were compared with 18 photoemission values from three groups, mostly of simple oxides on GaN. A change of insulator within one group's values was 0.63 eV off, against 1.03 eV for predicting no change, but among the metal oxides alone it was hardly better than predicting no change. Barriers for electrons failed the same check (1.6 eV off, no better than no change), and oxynitrides, the interface's own dipole and the other properties are unchecked.", "properties": {"barrier for holes": {"bar": "missed, with an error in a change of 0.63 eV, where 0.5 was allowed and predicting no change gives 1.03", "least_change_taken_as_resolved": "0.65 eV"}}, "failed": {"barrier for electrons": "an error in a change of 1.63 eV, against a bar of 0.50 and 1.60 for predicting no change"}}, "known_limit": "Against 12 measured cases on GaN and SiC, ten of this method's conduction edges were within about 0.8 eV, as often high as low. MgO's was about 3 eV too low, and that of an oxide of Al and Ti 1.5 eV too high. So a change in the barrier for electrons between insulators was no better than predicting none.", "caveats": ["By our own rule, a cell is partly crystallised if its cations' strongest Bragg peak is over half a perfect crystal's. Glassy ones have 0.15 to 0.4 of it, and some lie between.", "The hybrid's gaps of these glasses can miss those of real films by about 2 eV either way. Silica's is 9.9 eV against a measured 8.9 (Afanas'ev and Stesmans, 2000), and MgO's barriers on GaN are 2.3 eV for holes and 0.1 for electrons, against a measured 1.2 and 2.8 (Supardan and colleagues, 2019)."], "quench_ps": 13.8, "partly_crystallised": false, "strongest_bragg_peak_of_the_cations": 0.348, "barriers_ev": {"electrons": -2.092, "holes": 2.461}, "r2scan_gap_at_one_k_point_ev": 0.854, "largest_force_left_ev_angstrom": 0.174, "structure_from_learned_potential": {"lattice_angstrom": [[9.228, 5.328, 0.0], [-9.228, 5.328, 0.0], [0.0, 0.0, 47.26]], "sites_fractional": [["Si", 0.0003, 0.5031, 0.5799], ["Si", 0.1683, 0.8381, 0.5798], ["Si", 0.0006, 0.0026, 0.5799], ["Si", 0.1622, 0.331, 0.581], ["Si", 0.333, 0.6687, 0.5807], ["Si", 0.3343, 0.17, 0.58], ["Si", 0.4993, 0.5023, 0.5804], ["Si", 0.6629, 0.832, 0.5799], ["Si", 0.5005, 0.0021, 0.5807], ["Si", 0.6675, 0.3377, 0.58], ["Si", 0.8326, 0.6697, 0.5798], ["Si", 0.8338, 0.1713, 0.5796], ["C", 0.1668, 0.6699, 0.5669], ["C", 0.3349, 0.0031, 0.5667], ["C", 0.1667, 0.1669, 0.5666], ["C", 0.3314, 0.5003, 0.5673], ["C", 0.4989, 0.8353, 0.5667], ["C", 0.5005, 0.3359, 0.5668], ["C", 0.6659, 0.6678, 0.5664], ["C", 0.8325, 0.0019, 0.5672], ["C", 0.6662, 0.1694, 0.567], ["C", 0.8334, 0.5029, 0.5665], ["C", 0.0002, 0.8358, 0.5667], ["C", 0.9989, 0.336, 0.5664], ["Si", 0.1668, 0.6672, 0.5269], ["Si", 0.3336, 0.0004, 0.5268], ["Si", 0.1668, 0.1667, 0.5268], ["Si", 0.3329, 0.5, 0.5273], ["Si", 0.4996, 0.8336, 0.5269], ["Si", 0.5, 0.3338, 0.5269], ["Si", 0.6663, 0.6666, 0.5267], ["Si", 0.8332, 0.0004, 0.5269], ["Si", 0.6664, 0.1671, 0.5269], ["Si", 0.8332, 0.5003, 0.5267], ["Si", 0.0001, 0.8338, 0.5267], ["Si", 0.9999, 0.3339, 0.5268], ["C", 0.1667, 0.5, 0.5134], ["C", 0.3333, 0.8333, 0.5134], ["C", 0.1667, 1.0, 0.5134], ["C", 0.3333, 0.3333, 0.5134], ["C", 0.5, 0.6667, 0.5134], ["C", 0.5, 0.1667, 0.5134], ["C", 0.6667, 0.5, 0.5134], ["C", 0.8333, 0.8333, 0.5134], ["C", 0.6667, 1.0, 0.5134], ["C", 0.8333, 0.3333, 0.5134], ["C", 0.0, 0.6667, 0.5134], ["C", 0.0, 0.1667, 0.5134], ["Si", 0.1667, 0.5, 0.4733], ["Si", 0.3333, 0.8333, 0.4733], ["Si", 0.1667, 1.0, 0.4733], ["Si", 0.3333, 0.3333, 0.4733], ["Si", 0.5, 0.6667, 0.4733], ["Si", 0.5, 0.1667, 0.4733], ["Si", 0.6667, 0.5, 0.4733], ["Si", 0.8333, 0.8333, 0.4733], ["Si", 0.6667, 1.0, 0.4733], ["Si", 0.8333, 0.3333, 0.4733], ["Si", 0.0, 0.6667, 0.4733], ["Si", 0.0, 0.1667, 0.4733], ["C", 0.1667, 0.6667, 0.46], ["C", 0.3333, 0.0, 0.46], ["C", 0.1667, 0.1667, 0.46], ["C", 0.3333, 0.5, 0.46], ["C", 0.5, 0.8333, 0.46], ["C", 0.5, 0.3333, 0.46], ["C", 0.6667, 0.6667, 0.46], ["C", 0.8333, 0.0, 0.46], ["C", 0.6667, 0.1667, 0.46], ["C", 0.8333, 0.5, 0.46], ["C", 0.0, 0.8333, 0.46], ["C", 0.0, 0.3333, 0.46], ["Si", 0.1667, 0.6667, 0.42], ["Si", 0.3333, 0.0, 0.42], ["Si", 0.1667, 0.1667, 0.42], ["Si", 0.3333, 0.5, 0.42], ["Si", 0.5, 0.8333, 0.42], ["Si", 0.5, 0.3333, 0.42], ["Si", 0.6667, 0.6667, 0.42], ["Si", 0.8333, 0.0, 0.42], ["Si", 0.6667, 0.1667, 0.42], ["Si", 0.8333, 0.5, 0.42], ["Si", 0.0, 0.8333, 0.42], ["Si", 0.0, 0.3333, 0.42], ["C", 1.0, 0.5, 0.4068], ["C", 0.1667, 0.8333, 0.4068], ["C", 0.0, 0.0, 0.4068], ["C", 0.1667, 0.3333, 0.4068], ["C", 0.3333, 0.6667, 0.4068], ["C", 0.3333, 0.1667, 0.4068], ["C", 0.5, 0.5, 0.4068], ["C", 0.6667, 0.8333, 0.4068], ["C", 0.5, 1.0, 0.4068], ["C", 0.6667, 0.3333, 0.4068], ["C", 0.8333, 0.6667, 0.4068], ["C", 0.8333, 0.1667, 0.4068], ["Si", 1.0, 0.5, 0.3668], ["Si", 0.1667, 0.8333, 0.3668], ["Si", 0.0, 0.0, 0.3668], ["Si", 0.1667, 0.3333, 0.3668], ["Si", 0.3333, 0.6667, 0.3668], ["Si", 0.3333, 0.1667, 0.3668], ["Si", 0.5, 0.5, 0.3668], ["Si", 0.6667, 0.8333, 0.3668], ["Si", 0.5, 1.0, 0.3668], ["Si", 0.6667, 0.3333, 0.3668], ["Si", 0.8333, 0.6667, 0.3668], ["Si", 0.8333, 0.1667, 0.3668], ["C", 0.1667, 0.6667, 0.3534], ["C", 0.3333, 0.0, 0.3534], ["C", 0.1667, 0.1667, 0.3534], ["C", 0.3333, 0.5, 0.3534], ["C", 0.5, 0.8333, 0.3534], ["C", 0.5, 0.3333, 0.3534], ["C", 0.6667, 0.6667, 0.3534], ["C", 0.8333, 0.0, 0.3534], ["C", 0.6667, 0.1667, 0.3534], ["C", 0.8333, 0.5, 0.3534], ["C", 0.0, 0.8333, 0.3534], ["C", 0.0, 0.3333, 0.3534], ["H", 0.1667, 0.6667, 0.3308], ["H", 0.3333, 0.0, 0.3308], ["H", 0.1667, 0.1667, 0.3308], ["H", 0.3333, 0.5, 0.3308], ["H", 0.5, 0.8333, 0.3308], ["H", 0.5, 0.3333, 0.3308], ["H", 0.6667, 0.6667, 0.3308], ["H", 0.8333, 0.0, 0.3308], ["H", 0.6667, 0.1667, 0.3308], ["H", 0.8333, 0.5, 0.3308], ["H", 0.0, 0.8333, 0.3308], ["H", 0.0, 0.3333, 0.3308], ["Si", 0.9936, 0.4997, 0.998], ["Si", 0.1592, 0.8335, 0.9987], ["Si", 0.9989, 0.0123, 0.9992], ["Si", 0.1742, 0.3407, 0.0004], ["Si", 0.3264, 0.6701, 0.0012], ["Si", 0.3323, 0.1668, 0.0003], ["Si", 0.5005, 0.5028, 0.0002], ["Si", 0.6652, 0.8367, 0.999], ["Si", 0.4954, 0.0009, 0.0005], ["Si", 0.6616, 0.3332, 0.999], ["Si", 0.8295, 0.6679, 0.9985], ["Si", 0.8247, 0.1669, 0.0007], ["C", 0.1583, 0.6668, 0.013], ["C", 0.3274, 0.9978, 0.0134], ["C", 0.1676, 0.1713, 0.0136], ["C", 0.335, 0.506, 0.0139], ["C", 0.4983, 0.8349, 0.0133], ["C", 0.4978, 0.3351, 0.0134], ["C", 0.666, 0.6703, 0.0129], ["C", 0.8294, 0.0023, 0.0133], ["C", 0.6617, 0.1684, 0.0139], ["C", 0.8298, 0.501, 0.0125], ["C", 0.9956, 0.8387, 0.0117], ["C", 0.9995, 0.3347, 0.0119], ["Si", 0.1646, 0.6666, 0.053], ["Si", 0.332, 0.9992, 0.0531], ["Si", 0.1668, 0.1673, 0.0532], ["Si", 0.3338, 0.5009, 0.0535], ["Si", 0.5001, 0.8336, 0.0531], ["Si", 0.4999, 0.3337, 0.0531], ["Si", 0.6668, 0.6674, 0.0529], ["Si", 0.8325, 0.9999, 0.0531], ["Si", 0.6658, 0.1671, 0.0533], ["Si", 0.8328, 0.5002, 0.0526], ["Si", 0.9992, 0.8344, 0.0524], ["Si", 0.0, 0.3338, 0.0526], ["C", 0.1667, 0.5, 0.0665], ["C", 0.3333, 0.8333, 0.0665], ["C", 0.1667, 1.0, 0.0665], ["C", 0.3333, 0.3333, 0.0665], ["C", 0.5, 0.6667, 0.0665], ["C", 0.5, 0.1667, 0.0665], ["C", 0.6667, 0.5, 0.0665], ["C", 0.8333, 0.8333, 0.0665], ["C", 0.6667, 1.0, 0.0665], ["C", 0.8333, 0.3333, 0.0665], ["C", 0.0, 0.6667, 0.0665], ["C", 0.0, 0.1667, 0.0665], ["Si", 0.1667, 0.5, 0.1066], ["Si", 0.3333, 0.8333, 0.1066], ["Si", 0.1667, 1.0, 0.1066], ["Si", 0.3333, 0.3333, 0.1066], ["Si", 0.5, 0.6667, 0.1066], ["Si", 0.5, 0.1667, 0.1066], ["Si", 0.6667, 0.5, 0.1066], ["Si", 0.8333, 0.8333, 0.1066], ["Si", 0.6667, 1.0, 0.1066], ["Si", 0.8333, 0.3333, 0.1066], ["Si", 0.0, 0.6667, 0.1066], ["Si", 0.0, 0.1667, 0.1066], ["C", 0.1667, 0.6667, 0.1199], ["C", 0.3333, 0.0, 0.1199], ["C", 0.1667, 0.1667, 0.1199], ["C", 0.3333, 0.5, 0.1199], ["C", 0.5, 0.8333, 0.1199], ["C", 0.5, 0.3333, 0.1199], ["C", 0.6667, 0.6667, 0.1199], ["C", 0.8333, 0.0, 0.1199], ["C", 0.6667, 0.1667, 0.1199], ["C", 0.8333, 0.5, 0.1199], ["C", 0.0, 0.8333, 0.1199], ["C", 0.0, 0.3333, 0.1199], ["Si", 0.1667, 0.6667, 0.1598], ["Si", 0.3333, 0.0, 0.1598], ["Si", 0.1667, 0.1667, 0.1598], ["Si", 0.3333, 0.5, 0.1598], ["Si", 0.5, 0.8333, 0.1598], ["Si", 0.5, 0.3333, 0.1598], ["Si", 0.6667, 0.6667, 0.1598], ["Si", 0.8333, 0.0, 0.1598], ["Si", 0.6667, 0.1667, 0.1598], ["Si", 0.8333, 0.5, 0.1598], ["Si", 0.0, 0.8333, 0.1598], ["Si", 0.0, 0.3333, 0.1598], ["C", 1.0, 0.5, 0.173], ["C", 0.1667, 0.8333, 0.173], ["C", 0.0, 0.0, 0.173], ["C", 0.1667, 0.3333, 0.173], ["C", 0.3333, 0.6667, 0.173], ["C", 0.3333, 0.1667, 0.173], ["C", 0.5, 0.5, 0.173], ["C", 0.6667, 0.8333, 0.173], ["C", 0.5, 1.0, 0.173], ["C", 0.6667, 0.3333, 0.173], ["C", 0.8333, 0.6667, 0.173], ["C", 0.8333, 0.1667, 0.173], ["Si", 1.0, 0.5, 0.2131], ["Si", 0.1667, 0.8333, 0.2131], ["Si", 0.0, 0.0, 0.2131], ["Si", 0.1667, 0.3333, 0.2131], ["Si", 0.3333, 0.6667, 0.2131], ["Si", 0.3333, 0.1667, 0.2131], ["Si", 0.5, 0.5, 0.2131], ["Si", 0.6667, 0.8333, 0.2131], ["Si", 0.5, 1.0, 0.2131], ["Si", 0.6667, 0.3333, 0.2131], ["Si", 0.8333, 0.6667, 0.2131], ["Si", 0.8333, 0.1667, 0.2131], ["C", 0.1667, 0.6667, 0.2265], ["C", 0.3333, 0.0, 0.2265], ["C", 0.1667, 0.1667, 0.2265], ["C", 0.3333, 0.5, 0.2265], ["C", 0.5, 0.8333, 0.2265], ["C", 0.5, 0.3333, 0.2265], ["C", 0.6667, 0.6667, 0.2265], ["C", 0.8333, 0.0, 0.2265], ["C", 0.6667, 0.1667, 0.2265], ["C", 0.8333, 0.5, 0.2265], ["C", 0.0, 0.8333, 0.2265], ["C", 0.0, 0.3333, 0.2265], ["H", 0.1667, 0.6667, 0.2491], ["H", 0.3333, 0.0, 0.2491], ["H", 0.1667, 0.1667, 0.2491], ["H", 0.3333, 0.5, 0.2491], ["H", 0.5, 0.8333, 0.2491], ["H", 0.5, 0.3333, 0.2491], ["H", 0.6667, 0.6667, 0.2491], ["H", 0.8333, 0.0, 0.2491], ["H", 0.6667, 0.1667, 0.2491], ["H", 0.8333, 0.5, 0.2491], ["H", 0.0, 0.8333, 0.2491], ["H", 0.0, 0.3333, 0.2491], ["O", 0.9974, 0.5077, 0.6145], ["O", 0.8108, 0.164, 0.966], ["In", 0.5002, 0.6512, 0.7034], ["Sr", 0.1564, 0.998, 0.8075], ["In", 0.8594, 0.3463, 0.6431], ["O", 0.7187, 0.9422, 0.8189], ["Sr", 0.2174, 0.4109, 0.8163], ["O", 0.9987, 0.0431, 0.965], ["Sr", 0.82, 0.9646, 0.768], ["In", 0.4806, 0.6717, 0.9465], ["In", 0.8659, 0.6719, 0.8653], ["In", 0.6637, 0.5357, 0.6432], ["O", 0.9291, 0.6523, 0.9065], ["O", 0.6683, 0.6753, 0.6766], ["O", 0.9903, 0.3357, 0.9104], ["O", 0.1896, 0.1727, 0.6786], ["O", 0.8357, 0.5203, 0.6635], ["In", 0.0248, 0.2054, 0.6927], ["O", 0.4666, 0.8001, 0.6795], ["O", 0.263, 0.1738, 0.7418], ["O", 0.0285, 0.784, 0.8367], ["O", 0.2118, 0.0627, 0.9151], ["O", 0.7751, 0.4324, 0.7621], ["O", 0.4073, 0.702, 0.8261], ["In", 0.3846, 0.2846, 0.7051], ["O", 0.8375, 0.0129, 0.6782], ["Sr", 0.299, 0.7067, 0.7668], ["O", 0.6271, 0.2316, 0.8098], ["O", 0.9974, 0.0019, 0.6152], ["O", 0.4994, 0.1669, 0.7202], ["O", 0.3617, 0.5606, 0.9115], ["O", 0.6548, 0.3275, 0.9646], ["O", 0.3408, 0.0081, 0.6641], ["O", 0.6722, 0.3441, 0.6151], ["In", 0.6121, 0.7065, 0.8209], ["O", 0.2842, 0.4761, 0.7665], ["O", 0.0614, 0.1564, 0.7943], ["In", 0.8574, 0.8333, 0.6936], ["O", 0.687, 0.2013, 0.6678], ["O", 0.8323, 0.173, 0.6148], ["O", 0.5019, 0.5069, 0.9655], ["O", 0.541, 0.4797, 0.7278], ["O", 0.277, 0.8644, 0.7995], ["O", 0.9878, 0.2951, 0.8509], ["In", 0.8053, 0.489, 0.9385], ["O", 0.5017, 0.007, 0.6155], ["Sr", 0.3727, 0.3292, 0.9297], ["Sr", 0.7211, 0.3973, 0.7069], ["O", 0.1486, 0.8296, 0.9636], ["O", 0.3139, 0.6713, 0.9669], ["Sr", 0.5133, 0.2654, 0.7677], ["O", 0.5022, 0.5048, 0.6148], ["Sr", 0.954, 0.8691, 0.9303], ["O", 0.9645, 0.979, 0.8742], ["O", 0.0569, 0.5335, 0.8], ["O", 0.6575, 0.8269, 0.6143], ["O", 0.1714, 0.8486, 0.6148], ["In", 0.5208, 0.5729, 0.765], ["O", 0.7296, 0.7163, 0.7839], ["O", 0.4919, 0.0021, 0.9664], ["In", 0.8608, 0.0642, 0.8505], ["O", 0.6989, 0.0847, 0.8732], ["Sr", 0.5323, 0.3648, 0.8469], ["In", 0.1652, 0.6962, 0.8308], ["O", 0.4824, 0.4646, 0.8052], ["In", 0.173, 0.036, 0.6427], ["In", 0.1658, 0.4133, 0.8822], ["Sr", 0.3043, 0.4727, 0.6454], ["In", 0.008, 0.686, 0.6411], ["In", 0.8145, 0.9922, 0.6352], ["O", 0.6619, 0.6533, 0.8602], ["O", 0.3394, 0.1723, 0.6148], ["In", 0.1423, 0.2631, 0.7559], ["O", 0.1725, 0.687, 0.6644], ["O", 0.0071, 0.3741, 0.6766], ["In", 0.1495, 0.5669, 0.6992], ["O", 0.9489, 0.1809, 0.7335], ["O", 0.2851, 0.318, 0.8715], ["Sr", 0.6071, 0.0231, 0.7026], ["O", 0.8108, 0.4644, 0.8467], ["O", 0.1458, 0.3143, 0.6144], ["O", 0.944, 0.8648, 0.7327], ["O", 0.5423, 0.7656, 0.7423], ["In", 0.5125, 0.1843, 0.6434], ["O", 0.395, 0.8885, 0.9123], ["O", 0.2864, 0.476, 0.7001], ["Sr", 0.507, 0.0026, 0.8288], ["In", 0.323, 0.9902, 0.9412], ["Sr", 0.6448, 0.1022, 0.9267], ["In", 0.8328, 0.3989, 0.8035], ["Sr", 0.459, 0.7573, 0.878], ["O", 0.1312, 0.6903, 0.7305], ["In", 0.8275, 0.3202, 0.8753], ["O", 0.6924, 0.338, 0.9053], ["O", 0.5099, 0.3561, 0.668], ["O", 0.3348, 0.6727, 0.615], ["Sr", 0.1602, 0.6502, 0.9259], ["Sr", 0.2019, 0.9387, 0.7099], ["O", 0.6651, 0.8385, 0.9637], ["In", 0.3645, 0.8345, 0.6442], ["O", 0.8347, 0.673, 0.6145], ["O", 0.9841, 0.4928, 0.963], ["O", 0.3367, 0.1037, 0.8433], ["O", 0.0231, 0.8584, 0.6676], ["In", 0.1907, 0.0859, 0.8731], ["O", 0.3353, 0.1625, 0.9661], ["O", 0.1963, 0.3532, 0.9655], ["In", 0.0027, 0.2373, 0.947], ["O", 0.8272, 0.6646, 0.9639], ["O", 0.188, 0.6125, 0.8699], ["Sr", 0.9346, 0.6799, 0.7639]]}, "structure_after_r2scan": {"lattice_angstrom": [[9.228, 5.328, 0.0], [-9.228, 5.328, 0.0], [0.0, 0.0, 47.26]], "sites_fractional": [["Si", 0.0014, 0.5007, 0.5795], ["Si", 0.1697, 0.8353, 0.5795], ["Si", 0.0031, 0.0006, 0.5795], ["Si", 0.1631, 0.329, 0.5811], ["Si", 0.3336, 0.6639, 0.5807], ["Si", 0.3355, 0.1672, 0.5797], ["Si", 0.5022, 0.5, 0.5797], ["Si", 0.6645, 0.8305, 0.5803], ["Si", 0.5004, 0.9973, 0.5801], ["Si", 0.6693, 0.3349, 0.5794], ["Si", 0.8327, 0.6671, 0.5793], ["Si", 0.8351, 0.168, 0.5793], ["C", 0.1683, 0.6675, 0.567], ["C", 0.3355, 0.0005, 0.5666], ["C", 0.1684, 0.1659, 0.5666], ["C", 0.3326, 0.4973, 0.5674], ["C", 0.4993, 0.8314, 0.5668], ["C", 0.5018, 0.3331, 0.5666], ["C", 0.6671, 0.6668, 0.5663], ["C", 0.8342, 0.9994, 0.5672], ["C", 0.6668, 0.1659, 0.567], ["C", 0.8347, 0.5011, 0.5664], ["C", 0.0014, 0.8333, 0.5668], ["C", 0.0, 0.3339, 0.5664], ["Si", 0.1671, 0.6668, 0.5268], ["Si", 0.3337, 1.0, 0.5266], ["Si", 0.1671, 0.1667, 0.5267], ["Si", 0.333, 0.4994, 0.5272], ["Si", 0.4996, 0.8327, 0.5268], ["Si", 0.5001, 0.3332, 0.5266], ["Si", 0.6665, 0.6667, 0.5266], ["Si", 0.8334, 0.9998, 0.5268], ["Si", 0.6664, 0.1664, 0.5267], ["Si", 0.8334, 0.5001, 0.5265], ["Si", 0.0003, 0.8333, 0.5266], ["Si", 0.0001, 0.3336, 0.5267], ["C", 0.1667, 0.5, 0.5134], ["C", 0.3333, 0.8333, 0.5134], ["C", 0.1667, 1.0, 0.5134], ["C", 0.3333, 0.3333, 0.5134], ["C", 0.5, 0.6667, 0.5134], ["C", 0.5, 0.1667, 0.5134], ["C", 0.6667, 0.5, 0.5134], ["C", 0.8333, 0.8333, 0.5134], ["C", 0.6667, 1.0, 0.5134], ["C", 0.8333, 0.3333, 0.5134], ["C", 0.0, 0.6667, 0.5134], ["C", 0.0, 0.1667, 0.5134], ["Si", 0.1667, 0.5, 0.4733], ["Si", 0.3333, 0.8333, 0.4733], ["Si", 0.1667, 1.0, 0.4733], ["Si", 0.3333, 0.3333, 0.4733], ["Si", 0.5, 0.6667, 0.4733], ["Si", 0.5, 0.1667, 0.4733], ["Si", 0.6667, 0.5, 0.4733], ["Si", 0.8333, 0.8333, 0.4733], ["Si", 0.6667, 1.0, 0.4733], ["Si", 0.8333, 0.3333, 0.4733], ["Si", 0.0, 0.6667, 0.4733], ["Si", 0.0, 0.1667, 0.4733], ["C", 0.1667, 0.6667, 0.46], ["C", 0.3333, 0.0, 0.46], ["C", 0.1667, 0.1667, 0.46], ["C", 0.3333, 0.5, 0.46], ["C", 0.5, 0.8333, 0.46], ["C", 0.5, 0.3333, 0.46], ["C", 0.6667, 0.6667, 0.46], ["C", 0.8333, 0.0, 0.46], ["C", 0.6667, 0.1667, 0.46], ["C", 0.8333, 0.5, 0.46], ["C", 0.0, 0.8333, 0.46], ["C", 0.0, 0.3333, 0.46], ["Si", 0.1667, 0.6667, 0.42], ["Si", 0.3333, 0.0, 0.42], ["Si", 0.1667, 0.1667, 0.42], ["Si", 0.3333, 0.5, 0.42], ["Si", 0.5, 0.8333, 0.42], ["Si", 0.5, 0.3333, 0.42], ["Si", 0.6667, 0.6667, 0.42], ["Si", 0.8333, 0.0, 0.42], ["Si", 0.6667, 0.1667, 0.42], ["Si", 0.8333, 0.5, 0.42], ["Si", 0.0, 0.8333, 0.42], ["Si", 0.0, 0.3333, 0.42], ["C", 1.0, 0.5, 0.4068], ["C", 0.1667, 0.8333, 0.4068], ["C", 0.0, 0.0, 0.4068], ["C", 0.1667, 0.3333, 0.4068], ["C", 0.3333, 0.6667, 0.4068], ["C", 0.3333, 0.1667, 0.4068], ["C", 0.5, 0.5, 0.4068], ["C", 0.6667, 0.8333, 0.4068], ["C", 0.5, 1.0, 0.4068], ["C", 0.6667, 0.3333, 0.4068], ["C", 0.8333, 0.6667, 0.4068], ["C", 0.8333, 0.1667, 0.4068], ["Si", 1.0, 0.5, 0.3668], ["Si", 0.1667, 0.8333, 0.3668], ["Si", 0.0, 0.0, 0.3668], ["Si", 0.1667, 0.3333, 0.3668], ["Si", 0.3333, 0.6667, 0.3668], ["Si", 0.3333, 0.1667, 0.3668], ["Si", 0.5, 0.5, 0.3668], ["Si", 0.6667, 0.8333, 0.3668], ["Si", 0.5, 1.0, 0.3668], ["Si", 0.6667, 0.3333, 0.3668], ["Si", 0.8333, 0.6667, 0.3668], ["Si", 0.8333, 0.1667, 0.3668], ["C", 0.1667, 0.6667, 0.3534], ["C", 0.3333, 0.0, 0.3534], ["C", 0.1667, 0.1667, 0.3534], ["C", 0.3333, 0.5, 0.3534], ["C", 0.5, 0.8333, 0.3534], ["C", 0.5, 0.3333, 0.3534], ["C", 0.6667, 0.6667, 0.3534], ["C", 0.8333, 0.0, 0.3534], ["C", 0.6667, 0.1667, 0.3534], ["C", 0.8333, 0.5, 0.3534], ["C", 0.0, 0.8333, 0.3534], ["C", 0.0, 0.3333, 0.3534], ["H", 0.1667, 0.6667, 0.3308], ["H", 0.3333, 0.0, 0.3308], ["H", 0.1667, 0.1667, 0.3308], ["H", 0.3333, 0.5, 0.3308], ["H", 0.5, 0.8333, 0.3308], ["H", 0.5, 0.3333, 0.3308], ["H", 0.6667, 0.6667, 0.3308], ["H", 0.8333, 0.0, 0.3308], ["H", 0.6667, 0.1667, 0.3308], ["H", 0.8333, 0.5, 0.3308], ["H", 0.0, 0.8333, 0.3308], ["H", 0.0, 0.3333, 0.3308], ["Si", 0.9979, 0.496, 0.9988], ["Si", 0.1612, 0.8281, 0.9997], ["Si", 0.9997, 0.0055, 0.9993], ["Si", 0.1775, 0.3391, 0.0013], ["Si", 0.328, 0.6666, 0.0016], ["Si", 0.3308, 0.163, 0.0005], ["Si", 0.5016, 0.504, 0.0005], ["Si", 0.6678, 0.8345, 0.9988], ["Si", 0.5013, 0.9997, 0.0012], ["Si", 0.6603, 0.3321, 0.9991], ["Si", 0.8304, 0.6615, 0.9979], ["Si", 0.8298, 0.1673, 0.0008], ["C", 0.1605, 0.6637, 0.0135], ["C", 0.3308, 0.9954, 0.0132], ["C", 0.1668, 0.1668, 0.0136], ["C", 0.3368, 0.5048, 0.0145], ["C", 0.5002, 0.8325, 0.0133], ["C", 0.4965, 0.3333, 0.0131], ["C", 0.6695, 0.6689, 0.0127], ["C", 0.8318, 0.0009, 0.0129], ["C", 0.6651, 0.1686, 0.0136], ["C", 0.8314, 0.4969, 0.0123], ["C", 0.9966, 0.8338, 0.0114], ["C", 0.0025, 0.3327, 0.0126], ["Si", 0.1649, 0.6659, 0.0533], ["Si", 0.3326, 0.9987, 0.0532], ["Si", 0.1665, 0.1663, 0.0534], ["Si", 0.3341, 0.5007, 0.0538], ["Si", 0.5004, 0.833, 0.0532], ["Si", 0.4995, 0.3335, 0.0531], ["Si", 0.6676, 0.6674, 0.0528], ["Si", 0.8328, 0.9996, 0.0531], ["Si", 0.6666, 0.1674, 0.0534], ["Si", 0.8329, 0.4995, 0.0526], ["Si", 0.9991, 0.8334, 0.0525], ["Si", 0.0004, 0.3333, 0.053], ["C", 0.1667, 0.5, 0.0665], ["C", 0.3333, 0.8333, 0.0665], ["C", 0.1667, 1.0, 0.0665], ["C", 0.3333, 0.3333, 0.0665], ["C", 0.5, 0.6667, 0.0665], ["C", 0.5, 0.1667, 0.0665], ["C", 0.6667, 0.5, 0.0665], ["C", 0.8333, 0.8333, 0.0665], ["C", 0.6667, 1.0, 0.0665], ["C", 0.8333, 0.3333, 0.0665], ["C", 0.0, 0.6667, 0.0665], ["C", 0.0, 0.1667, 0.0665], ["Si", 0.1667, 0.5, 0.1066], ["Si", 0.3333, 0.8333, 0.1066], ["Si", 0.1667, 1.0, 0.1066], ["Si", 0.3333, 0.3333, 0.1066], ["Si", 0.5, 0.6667, 0.1066], ["Si", 0.5, 0.1667, 0.1066], ["Si", 0.6667, 0.5, 0.1066], ["Si", 0.8333, 0.8333, 0.1066], ["Si", 0.6667, 1.0, 0.1066], ["Si", 0.8333, 0.3333, 0.1066], ["Si", 0.0, 0.6667, 0.1066], ["Si", 0.0, 0.1667, 0.1066], ["C", 0.1667, 0.6667, 0.1199], ["C", 0.3333, 0.0, 0.1199], ["C", 0.1667, 0.1667, 0.1199], ["C", 0.3333, 0.5, 0.1199], ["C", 0.5, 0.8333, 0.1199], ["C", 0.5, 0.3333, 0.1199], ["C", 0.6667, 0.6667, 0.1199], ["C", 0.8333, 0.0, 0.1199], ["C", 0.6667, 0.1667, 0.1199], ["C", 0.8333, 0.5, 0.1199], ["C", 0.0, 0.8333, 0.1199], ["C", 0.0, 0.3333, 0.1199], ["Si", 0.1667, 0.6667, 0.1598], ["Si", 0.3333, 0.0, 0.1598], ["Si", 0.1667, 0.1667, 0.1598], ["Si", 0.3333, 0.5, 0.1598], ["Si", 0.5, 0.8333, 0.1598], ["Si", 0.5, 0.3333, 0.1598], ["Si", 0.6667, 0.6667, 0.1598], ["Si", 0.8333, 0.0, 0.1598], ["Si", 0.6667, 0.1667, 0.1598], ["Si", 0.8333, 0.5, 0.1598], ["Si", 0.0, 0.8333, 0.1598], ["Si", 0.0, 0.3333, 0.1598], ["C", 1.0, 0.5, 0.173], ["C", 0.1667, 0.8333, 0.173], ["C", 0.0, 0.0, 0.173], ["C", 0.1667, 0.3333, 0.173], ["C", 0.3333, 0.6667, 0.173], ["C", 0.3333, 0.1667, 0.173], ["C", 0.5, 0.5, 0.173], ["C", 0.6667, 0.8333, 0.173], ["C", 0.5, 1.0, 0.173], ["C", 0.6667, 0.3333, 0.173], ["C", 0.8333, 0.6667, 0.173], ["C", 0.8333, 0.1667, 0.173], ["Si", 1.0, 0.5, 0.2131], ["Si", 0.1667, 0.8333, 0.2131], ["Si", 0.0, 0.0, 0.2131], ["Si", 0.1667, 0.3333, 0.2131], ["Si", 0.3333, 0.6667, 0.2131], ["Si", 0.3333, 0.1667, 0.2131], ["Si", 0.5, 0.5, 0.2131], ["Si", 0.6667, 0.8333, 0.2131], ["Si", 0.5, 1.0, 0.2131], ["Si", 0.6667, 0.3333, 0.2131], ["Si", 0.8333, 0.6667, 0.2131], ["Si", 0.8333, 0.1667, 0.2131], ["C", 0.1667, 0.6667, 0.2265], ["C", 0.3333, 0.0, 0.2265], ["C", 0.1667, 0.1667, 0.2265], ["C", 0.3333, 0.5, 0.2265], ["C", 0.5, 0.8333, 0.2265], ["C", 0.5, 0.3333, 0.2265], ["C", 0.6667, 0.6667, 0.2265], ["C", 0.8333, 0.0, 0.2265], ["C", 0.6667, 0.1667, 0.2265], ["C", 0.8333, 0.5, 0.2265], ["C", 0.0, 0.8333, 0.2265], ["C", 0.0, 0.3333, 0.2265], ["H", 0.1667, 0.6667, 0.2491], ["H", 0.3333, 0.0, 0.2491], ["H", 0.1667, 0.1667, 0.2491], ["H", 0.3333, 0.5, 0.2491], ["H", 0.5, 0.8333, 0.2491], ["H", 0.5, 0.3333, 0.2491], ["H", 0.6667, 0.6667, 0.2491], ["H", 0.8333, 0.0, 0.2491], ["H", 0.6667, 0.1667, 0.2491], ["H", 0.8333, 0.5, 0.2491], ["H", 0.0, 0.8333, 0.2491], ["H", 0.0, 0.3333, 0.2491], ["O", 0.0015, 0.506, 0.6144], ["O", 0.8248, 0.1705, 0.9659], ["In", 0.4975, 0.6004, 0.7039], ["Sr", 0.1726, 0.9375, 0.8117], ["In", 0.8696, 0.3401, 0.6424], ["O", 0.7426, 0.8943, 0.8187], ["Sr", 0.2511, 0.3547, 0.8159], ["O", 0.9998, 0.0235, 0.9641], ["Sr", 0.836, 0.927, 0.7664], ["In", 0.4794, 0.675, 0.9449], ["In", 0.8965, 0.6219, 0.8636], ["In", 0.666, 0.5211, 0.6429], ["O", 0.9469, 0.622, 0.9062], ["O", 0.6649, 0.668, 0.6747], ["O", 0.0247, 0.3111, 0.9101], ["O", 0.2012, 0.1531, 0.6801], ["O", 0.8359, 0.5084, 0.6634], ["In", 0.0524, 0.2117, 0.6934], ["O", 0.4201, 0.7336, 0.6819], ["O", 0.294, 0.1191, 0.7397], ["O", 0.0291, 0.6939, 0.8287], ["O", 0.2403, 0.0213, 0.9133], ["O", 0.8082, 0.4024, 0.7643], ["O", 0.4352, 0.6404, 0.8263], ["In", 0.4168, 0.2361, 0.7034], ["O", 0.8489, 0.0115, 0.6785], ["Sr", 0.303, 0.6412, 0.7651], ["O", 0.6685, 0.1781, 0.808], ["O", 0.0051, 0.0005, 0.6149], ["O", 0.5565, 0.1572, 0.7199], ["O", 0.3797, 0.5128, 0.9116], ["O", 0.6444, 0.3308, 0.9644], ["O", 0.3565, 0.0016, 0.6656], ["O", 0.6778, 0.3408, 0.6146], ["In", 0.6419, 0.6579, 0.8199], ["O", 0.3124, 0.4188, 0.7663], ["O", 0.0884, 0.0979, 0.7936], ["In", 0.8547, 0.8226, 0.6926], ["O", 0.6943, 0.1857, 0.6653], ["O", 0.8363, 0.1681, 0.6145], ["O", 0.5062, 0.5164, 0.966], ["O", 0.5574, 0.4428, 0.7247], ["O", 0.3074, 0.8117, 0.8008], ["O", 0.0237, 0.2527, 0.852], ["In", 0.8198, 0.4619, 0.9393], ["O", 0.4981, 0.9944, 0.6152], ["Sr", 0.4382, 0.3327, 0.9334], ["Sr", 0.7784, 0.3752, 0.7077], ["O", 0.1537, 0.8187, 0.9643], ["O", 0.3129, 0.6645, 0.9675], ["Sr", 0.5481, 0.2232, 0.7681], ["O", 0.5098, 0.5009, 0.6141], ["Sr", 0.9789, 0.8422, 0.9321], ["O", 0.0217, 0.9378, 0.862], ["O", 0.0946, 0.4679, 0.8007], ["O", 0.661, 0.8287, 0.6148], ["O", 0.1753, 0.8435, 0.6149], ["In", 0.5454, 0.5271, 0.7636], ["O", 0.7498, 0.6777, 0.7821], ["O", 0.511, 0.0053, 0.9666], ["In", 0.8976, 0.0252, 0.8476], ["O", 0.741, 0.0359, 0.8746], ["Sr", 0.5691, 0.3194, 0.8455], ["In", 0.1961, 0.6392, 0.8296], ["O", 0.5206, 0.4128, 0.8032], ["In", 0.179, 0.03, 0.6427], ["In", 0.2016, 0.3803, 0.8827], ["Sr", 0.3224, 0.4568, 0.6449], ["In", 0.0009, 0.6787, 0.6397], ["In", 0.8265, 0.9912, 0.635], ["O", 0.6925, 0.6056, 0.8593], ["O", 0.3424, 0.1669, 0.6148], ["In", 0.173, 0.2053, 0.7551], ["O", 0.1623, 0.6988, 0.6666], ["O", 0.0016, 0.3668, 0.68], ["In", 0.1837, 0.5711, 0.6956], ["O", 0.9818, 0.1476, 0.7343], ["O", 0.324, 0.2924, 0.8677], ["Sr", 0.5997, 0.9869, 0.6959], ["O", 0.8373, 0.4069, 0.8479], ["O", 0.1477, 0.3144, 0.6148], ["O", 0.9396, 0.8197, 0.7308], ["O", 0.5502, 0.7151, 0.7425], ["In", 0.5207, 0.1735, 0.641], ["O", 0.4406, 0.8155, 0.916], ["O", 0.276, 0.4379, 0.7004], ["Sr", 0.5381, 0.9525, 0.8282], ["In", 0.3374, 0.9768, 0.9452], ["Sr", 0.6651, 0.0382, 0.928], ["In", 0.8703, 0.3567, 0.804], ["Sr", 0.4978, 0.697, 0.8769], ["O", 0.1424, 0.6594, 0.7312], ["In", 0.8575, 0.2702, 0.8777], ["O", 0.7241, 0.2925, 0.9076], ["O", 0.5036, 0.3376, 0.6651], ["O", 0.3325, 0.6588, 0.6153], ["Sr", 0.1707, 0.6136, 0.9248], ["Sr", 0.1824, 0.8869, 0.707], ["O", 0.6693, 0.8396, 0.9635], ["In", 0.3516, 0.818, 0.6426], ["O", 0.8325, 0.6689, 0.6142], ["O", 0.9954, 0.4857, 0.9636], ["O", 0.3761, 0.0598, 0.8435], ["O", 0.0166, 0.852, 0.6655], ["In", 0.2386, 0.0685, 0.8725], ["O", 0.328, 0.1491, 0.9662], ["O", 0.205, 0.3519, 0.9668], ["In", 0.0174, 0.2189, 0.9488], ["O", 0.8308, 0.6484, 0.9631], ["O", 0.2187, 0.5784, 0.8701], ["Sr", 0.9527, 0.6505, 0.7649]]}, "definitions": "The barrier for holes is the channel's valence edge less the insulator's, and that for electrons is the insulator's conduction edge less the channel's. By our own rule, the glass's valence edge passes over one filled level for every 20 anions, which in oxides usually puts it 0.2 to 0.7 eV under the highest, and with nitrogen can put it further. Its conduction edge passes over up to as many empty levels that are spread over fewer than ten atoms.", "run_times": ["r²SCAN and HSE06 on the channel's crystal (8 atoms): 8 s on 16 vCPUs (Intel Xeon).", "melt, quench and vibrations of the glass with PET-MAD, 6 runs (115 atoms): 1,625 to 1,977 s each on 4 vCPUs (AMD EPYC).", "r²SCAN relaxation of the glass in the DFT code, 6 runs (115 atoms): 126 to 589 s each on 16 vCPUs (AMD EPYC, Intel Xeon).", "levels of the glass in the DFT code, once with HSE06 and twice with dielectric-dependent PBE0, 6 runs (115 atoms): 417 to 945 s each on 16 vCPUs (AMD EPYC, Intel Xeon).", "melt and quench of the insulator on the channel with PET-MAD, 10 runs (279 atoms): 686 to 2,121 s each on 16 vCPUs (AMD EPYC, Intel Xeon).", "r²SCAN relaxation of the stack in the DFT code, 10 runs (375 atoms): 312 to 957 s each on 16 vCPUs (AMD EPYC, Intel Xeon)."]}